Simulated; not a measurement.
{"formula": "Sn2P2S6", "space_group": "R-3", "property": "Seebeck coefficient against doping and temperature", "of": {"carriers": "holes"}, "method": {"name": "Boltzmann equation at a constant relaxation time, on HSE06's bands with spin–orbit coupling, as our own script fitted them to its levels and r²SCAN's", "program": "The DFT code and BoltzTraP2 26.3.1", "known_error": "In our only tests with gaps over 1 eV in r²SCAN, on three oxides and TiCoSb, whose gaps reach 2.2 eV, it fell short of all 14 measured coefficients, typically by a third."}, "notes": ["BoltzTraP2 interpolated the bands from 414 k-points that symmetry leaves distinct, and misses further points near the edges by about 3 meV.", "Each mass is that of one parabolic band with as many holes and the same conductivity or Seebeck coefficient.", "The values without an axis are for grains of all orientations side by side.", "While one sign of carrier conducts, the coefficient depends on how the relaxation time changes with energy, and not on its length. The second set of values has scattering in proportion to the density of states, which in doped crystals missed measurements by more, nearly always falling short, and sometimes had the wrong sign.", "The highest power factor is sought among the dopings of 10¹⁷ to 10²¹ per cm³ that give the coefficient the carriers' own sign, and leave the Fermi level within 0.5 eV of the gap.", "Doping only moves the Fermi level in the static crystal's bands, which is crude at 10²¹ per cm³. Phonon drag and polarons are left out, and whether the crystal can be so doped or so heated isn't calculated.", "The remaining notes are on the crystal's structure and ground state.", "The gap in r²SCAN+rVV10 is typically 20 to 30% too narrow, by our tests."], "caution": "The crystal's structure or ground state is in some doubt; see the notes after the results.", "values": {"net_doping_per_cm3": [1e+18, 1e+19, 1e+20, 1e+21], "seebeck_coefficient_microvolt_per_K": {"300 K": [619, 421, 227, 65], "600 K": [695, 497, 300, 116], "900 K": [738, 540, 342, 152]}, "seebeck_coefficient_with_scattering_by_density_of_states_microvolt_per_K": {"300 K": [580, 383, 196, 36], "600 K": [657, 459, 263, 74], "900 K": [699, 501, 303, 114]}, "seebeck_coefficient_by_axis_microvolt_per_K": {"a": {"300 K": [618, 420, 227, 70], "600 K": [700, 502, 306, 126], "900 K": [747, 549, 351, 162]}, "c": {"300 K": [621, 423, 228, 50], "600 K": [679, 480, 282, 83], "900 K": [707, 509, 310, 109]}}, "conductivity_over_relaxation_time_1e18_per_ohm_m_s": {"300 K": [0.035, 0.35, 3.4, 30], "600 K": [0.031, 0.31, 3.0, 27], "900 K": [0.027, 0.27, 2.6, 24]}, "conductivity_over_relaxation_time_by_axis_1e18_per_ohm_m_s": {"a": {"300 K": [0.038, 0.38, 3.7, 34], "600 K": [0.034, 0.34, 3.4, 31], "900 K": [0.031, 0.31, 3.1, 28]}, "c": {"300 K": [0.028, 0.28, 2.8, 23], "600 K": [0.024, 0.24, 2.3, 18], "900 K": [0.018, 0.18, 1.8, 14]}}, "fermi_level_below_the_valence_band_top_eV": {"300 K": [-0.12, -0.06, 0.0, 0.13], "600 K": [-0.3, -0.18, -0.06, 0.11], "900 K": [-0.5, -0.32, -0.14, 0.08]}, "conductivity_mass_in_electron_masses": {"300 K": [0.81, 0.81, 0.83, 0.93], "600 K": [0.91, 0.92, 0.93, 1.0], "900 K": [1.1, 1.1, 1.1, 1.2]}, "seebeck_mass_in_electron_masses": {"300 K": [2.6, 2.6, 2.6, 2.2], "600 K": [2.4, 2.4, 2.4, 2.2], "900 K": [2.2, 2.2, 2.2, 2.1]}, "highest_power_factor_over_relaxation_time_1e10_W_per_m_K2_s": {"300 K": 20, "600 K": 40, "900 K": 55}, "doping_at_that_power_factor_per_cm3": {"300 K": 2e+20, "600 K": 5e+20, "900 K": 7e+20}, "seebeck_coefficient_at_that_power_factor_microvolt_per_K": {"300 K": 157, "600 K": 167, "900 K": 176}, "gap_of_these_bands_eV": 2.07}, "structure": {"cell": {"a": 6.586, "c": 19.21}, "sites": [["Sn", "6c", 0, 0, 0.1885], ["P", "6c", 0, 0, 0.4425], ["S", "18f", 0.0746, 0.3271, 0.5866]], "relaxed_in": "r²SCAN+rVV10", "starting_structure": "a calculated one from the Materials Project"}, "ground_state": {"method": "r²SCAN+rVV10", "program": "dft", "energy_above_hull_meV_per_atom": 65, "magnetic_order": "none"}, "notes_on_the_results": {"notes": ["The bands are r²SCAN's, corrected by a fit to HSE06's own levels at 43 k-points. Near the edges the fit misses a point that is left out of it by about 1 meV, on average.", "The bands have a gap of 2.07 eV, against a gap of 1.68 eV in r²SCAN with spin–orbit coupling.", "Within 0.3 eV of their top, the valence bands have maxima at a point near k = (0.1, 0.19, 1.36) (6 valleys), at Γ (one valley, 0.18 eV lower) and at the zone-boundary point k = (0, 0, 1.5) (one valley, 0.27 eV lower). Here k is in the reciprocal axes of the conventional cell. Valleys with a barrier of under 15 meV between them count as one.", "The remaining notes are on the crystal's structure and ground state.", "The crystal lies 65 meV per atom above another structure of this formula, a measured one (COD 7222638) in space group Pc."]}, "run_times": {"this_property": ["r²SCAN single point, 2 runs (10 atoms): 6 s (50 k-points) and 7 s (196 k-points) on 4 vCPUs (Intel Xeon 6975P-C).", "r²SCAN single point with band energies, 2 runs (10 atoms, 50 k-points): 6 s (bands at 40 k-points) and 11 s (bands at 65 k-points) on 4 vCPUs (Intel Xeon 6975P-C).", "r²SCAN single point with band energies (10 atoms, 50 k-points, bands at 30 k-points): 3 s on one H100 GPU.", "r²SCAN+SOC single point with band energies, 7 runs (10 atoms, 50 k-points): from 6 s (bands at 5 k-points) to 38 s (bands at 165 k-points) on 16 vCPUs (Intel Xeon), summing to 2.5 min.", "Gaussian-process model of a hybrid's correction to the bands, 3 runs: 2 s each on 4 vCPUs (AMD EPYC), summing to 6 s.", "HSE06+SOC single point with band energies, 2 runs (10 atoms, 25 k-points, light settings): 1.9 min (bands at 17 k-points) and 3.4 min (bands at 21 k-points) on 16 vCPUs (Intel Xeon).", "BoltzTraP2, band interpolation and Boltzmann transport (10 atoms, 5 bands, 414 irreducible k-points): 6 s on 4 vCPUs (AMD EPYC).", "BoltzTraP2, band interpolation and search for valleys (10 atoms, 5 bands, 414 irreducible k-points): 4 s on 4 vCPUs (AMD EPYC).", "Together these used 2.1 vCPU-hours and 3 s of an H100."]}}